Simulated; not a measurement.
{"formula": "Ba3MgSb2O9", "space_group": "P6_3/mmc", "property": "relaxed structure and ground state", "method": {"name": "r²SCANh", "program": "dft", "in_general": "The crystal is relaxed with density functional theory in a plane-wave PAW code, using r²SCANh, a hybrid of r²SCAN with a tenth of exact exchange, with spin. DFT starts from a learned potential's guess (PET-MAD or PET-OMat) where that lies near the starting structure, and from the starting structure too where the guess goes far. A few collinear magnetic orders are tried wherever a moment survives, and the relaxation keeps the starting symmetry unless such an order lowers it. All this is at 0 K, for perfectly ordered crystals, without zero-point energy, spin–orbit coupling, a Hubbard U or long-range dispersion forces. Here r²SCAN relaxes each crystal first and searches its magnetic orders. r²SCANh then relaxes it again on a coarser k-mesh, and its energy is corrected to the usual mesh by the change that r²SCAN shows between the two. That leaves an error of about 2 meV per atom in an insulator, and up to 20 in a metal. Where both functionals give a crystal no moments and a gap of over 0.15 eV, and r²SCAN shows that the coarser mesh displaces its structure, that is corrected in the same way."}, "values": {"volume_Å3_per_atom": 14.22, "density_g_per_cm3": 6.41, "formation_energy_eV_per_atom": -2.538, "band_gap_eV": 4.82, "least_direct_gap_eV": 4.82, "magnetic_order": "none"}, "structure": {"cell": {"a": 5.845, "c": 14.416}, "sites": [["Ba", "2b", 0, 0, 0.25], ["Ba", "4f", "1/3", "2/3", 0.0889], ["Mg", "2a", 0, 0, 0], ["Sb", "4f", "1/3", "2/3", 0.6513], ["O", "6h", 0.519, 0.038, 0.25], ["O", "12k", 0.1695, 0.339, 0.5839]], "relaxed_in": "r²SCANh", "starting_structure": "a measured one from the Crystallography Open Database", "before_relaxation": {"space_group": "P6_3/mmc", "cell": {"a": 5.844, "c": 14.409}, "sites": [["Ba", "2b", 0, 0, 0.25], ["Ba", "4f", "1/3", "2/3", 0.0911], ["Mg", "2a", 0, 0, 0], ["Sb", "4f", "1/3", "2/3", 0.6507], ["O", "6h", 0.5192, 0.0384, 0.25], ["O", "12k", 0.1695, 0.339, 0.5839]]}}, "measured": ["Measured at an unlisted temperature: a = 5.844 Å and c = 14.409 Å (Lufaso et al., Chemistry of Materials, 2005; COD 4000604). The relaxed volume is 0.1% larger. In the measured cell, the relaxed fractional coordinates put every atom within 0.04 Å of its measured place."], "notes_on_the_results": {"notes": ["Relaxed Ba₃MgSb₂O₉: space group P6_3/mmc, 30 atoms in the primitive cell, 14.22 Å³ per atom, 6.41 g/cm³", "Neighbours: Ba1 has 12 O (6 at 2.93 and 6 at 2.95 Å) [BaO₁₂ anticuboctahedron]. Ba2 has 12 O (6 at 2.92 and 6 at 2.99 Å) [BaO₁₂ cuboctahedron]. Mg has 6 O at 2.10 Å [MgO₆ octahedron]. Sb has 6 O (3 at 1.92 and 3 at 2.06 Å) [SbO₆ octahedron, angles 78 to 97°]. O1 has 2 Sb at 2.06 Å (87° apart) and 4 Ba (2 at 2.93 and 2 at 2.99 Å). O2 has 1 Sb at 1.92 Å, 1 Mg at 2.10 Å and 4 Ba (2 at 2.92, 1 at 2.95 and 1 at 2.99 Å). The shortest Sb–Sb distance is 2.85 Å, Ba–Sb 3.46 Å and Ba–Mg 3.60 Å.", "Formation energy: −2.538 eV per atom, from bcc Ba (space group Im-3m), hcp Mg (space group P6_3/mmc), rhombohedral Sb (space group R-3m) and O₂ molecules.", "Magnetism: no moments.", "r²SCAN had relaxed the crystal to 14.33 Å³ per atom.", "Band gap (r²SCANh): 4.82 eV, direct, at Γ. On this structure r²SCAN's gap is 3.93 eV, and direct."]}, "run_times": {"this_calculation": ["r²SCAN single point, 2 runs (30 atoms): 15 s (18 k-points) and 31 s (32 k-points, spin-polarised) on 4 vCPUs (Intel Xeon).", "r²SCAN single point, 2 runs (30 atoms, 147 k-points): 10 to 13 s each on 16 vCPUs (Intel Xeon).", "r²SCAN relaxation (30 atoms, 32 k-points, 6 steps): 14 s on 16 vCPUs (Intel Xeon).", "r²SCANh relaxation (30 atoms, 18 k-points, 6 steps): 2.0 min on 16 vCPUs (Intel Xeon).", "r²SCAN single point with band energies (30 atoms, 32 k-points, bands at 40 k-points): 21 s on 16 vCPUs (Intel Xeon).", "r²SCAN single point with band energies (30 atoms, 32 k-points, bands at 3 k-points): 15 s on 4 vCPUs (Intel Xeon).", "r²SCANh single point with band energies (30 atoms, 32 k-points, bands at 1 k-point): 1.8 min on 16 vCPUs (Intel Xeon).", "Together these used 80 vCPU-minutes."]}}